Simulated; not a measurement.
{"layers_of": "NiCp", "formula": "NiC5H5", "series": "Only the coverage changes.", "abbreviations": {"Cp": "cyclopentadienyl, C5H5"}, "face": "Ni₂Al₃(10-11)", "about": "Part of a network of reactions for the thermal atomic layer deposition of Ni2Al3 on itself. The slab was cut from the crystal at rev-vdW-DF2's lattice (a = 4.023, c = 4.895 Å), and is 8.5 Å thick, with its lowest 56% of atoms held and Al outermost. In rev-vdW-DF2 it had the lowest surface energy of 27 endings of 9 low-index faces that aren't polar, each in its smallest cell, at chemical potentials midway between those of the film's equilibria with its two neighbouring solids. In rev-vdW-DF2's tests of this slab with Cl, CO and an adatom, a finer k-mesh than the energies' moved an energy of adsorption by up to 0.01 eV (0.9%), a wider cell (where the site was the same) by 0.01 eV (0.9%), and more held layers by 0.04 eV (2.9%), where the percentages are of those energies' mean size.", "method": "Plane-wave PAW DFT in our DFT code. rev-vdW-DF2 made the structures and vibrations, from starts that learned potentials proposed, and r²SCAN+rVV10, optB88-vdW and RPBE are single points on those structures. optB88-vdW is close kin to rev-vdW-DF2, so their agreement shows little. RPBE has no dispersion, so it binds large fragments too weakly, to the slab and to each other. A star marks what is adsorbed. Energies are electronic, with no zero-point energy unless they say so. PET-MAD ran with D3 dispersion. The slab is Al60Ni30, with its lowest 50 atoms held, in a cell of 1.21 nm² by 27.5 Å, with a dipole correction. Its k-mesh is 2×2 shifted for structures and 3×3 for energies, which are extrapolated from a Gaussian smearing of 0.2 eV. Each energy had a search for lower electronic states. rev-vdW-DF2's also tested for a magnet, and the other methods have spin only where it found one. Each layer is the lowest that was found with every copy whole and touching the slab, and with no atom of the slab over about 1.8 Å from its site. It has to repeat with the cell, so an order that doesn't fit is missed. Copies may not come within bonding distance, of about 1.25 single bonds, except by metal, Si or B atoms, or as bare P. Nothing here tests a layer against breaking up, or against a compound of the film. The cell holds only a few copies, and some counts can't pack evenly in it. So where the binding jumps, and by how much, depends on the cell as well as on the ligand. ", "known_errors": ["Against 9 binding energies of H, O and small molecules on Ru, Rh and Ir, derived from measurements, the mean absolute error was 0.33 eV (29% of the mean size) in rev-vdW-DF2, 0.49 (43%) in r²SCAN+rVV10, 0.33 (29%) in optB88-vdW and 0.29 (25%) in RPBE. In rev-vdW-DF2, all of them were too strong. RPBE's error is mostly that of NH₃ and two alkanes, which it binds too weakly or not at all. In rev-vdW-DF2, 7 differences between them of over 0.2 eV (0.61 on average) were 25% off, and 100% had the right sign. So rev-vdW-DF2 missed our pass mark (0.2 eV and 25%, with differences under 50% off and 85% right in sign). Trends between faces are barely tested. No measured case had a halogen, a precursor or a large ligand, or was on Mo or a compound.", "Against the 7 densest layers seen in vacuum on Ru and Rh, the mean absolute error was 0.10 of a layer (17% of the mean size) in rev-vdW-DF2, 0.14 (23%) in r²SCAN+rVV10, 0.10 (17%) in optB88-vdW and 0.08 (14%) in RPBE. Ours end where one more molecule binds by under 30 kT, partly at assumed temperatures, and Cl's and Br's were 56% and 31% too dense in rev-vdW-DF2, though slow sticking may limit the measured ones. Against 2 measured falls of binding with coverage on Ru, the mean absolute error was 0.18 eV (41% of the mean size) in rev-vdW-DF2, 0.15 (34%) in r²SCAN+rVV10, 0.18 (40%) in optB88-vdW and 0.07 (16%) in RPBE. So rev-vdW-DF2 met our pass mark (20% in the layers, and 0.2 eV and 50% in the falls). No measured case was of a large ligand, or on Mo or a compound.", "For 42 random fragments and faces, a search twice as long from another seed differed by 0.010 eV a copy on average over 216 counts (4% of their mean change with coverage), and 0.24 at worst, where no atom of the slab had moved by over 0.8 Å. Where one had, it was 0.037 eV a copy on average over 69 counts (11% of their mean change with coverage), and 0.23 at worst.", "In 54 random cases with no spin in the narrower cells, VASP's r²SCAN+rVV10 gave the changes in a copy's mean energy with coverage within 0.011 eV of this program's on average (2.4% of their mean size), and 0.05 eV at worst."], "search": "At each count the learned potential PET-MAD began 64 to 96 relaxations, of ordered and random arrangements and of changes to the lowest. Another learned potential also ranked the lowest, with short anneals. DFT relaxed up to 4 of each count, and a lower one may exist.", "reaction": "Ni(solid) + 5 CH4(g) → Ni(Cp)* + 7.5 H2(g)", "how_to_read": "A further copy's energy is the mean for those added since the row before. Structures have z from the clean slab's highest atom, and leave out H. Distances between copies leave out H.", "clean_face_in_rev-vdW-DF2": {"sides_Å": [[11.72, 0.0], [-5.55, 10.32]], "repeats_of_its_smallest_cell": 5, "work_function_eV": 3.87, "highest_atoms_Å": "Ni -1.27 9.65 -1.27; Ni 0.83 1.39 -1.27; Ni 2.19 7.58 -1.27; Ni 5.64 5.52 -1.28; Ni 9.09 3.45 -1.27; Ni 6.43 2.92 -1.21; Ni 2.98 4.98 -1.21; Ni 9.88 0.86 -1.21; Ni -3.93 9.11 -1.21; Ni -0.48 7.05 -1.21; Al 5.34 1.11 0.00; Al 1.90 3.17 0.00; Al 3.25 9.36 0.00; Al 6.70 7.30 0.00; Al -1.56 5.23 0.00; Al 7.98 1.59 -0.06; Al 4.53 3.67 -0.06; Al 5.88 9.85 -0.06; Al -2.38 7.78 -0.06; Al 1.07 5.72 -0.06; Al 0.63 8.89 -0.01; Al 2.72 0.63 0.00; Al 4.08 6.82 0.00; Al 7.53 4.76 -0.01; Al -0.73 2.70 -0.01"}, "layers": [{"copies": 1, "per_nm²": 0.8, "each_further_copy_eV": {"rev-vdW-DF2": 3.54, "r²SCAN+rVV10": 4.11, "optB88-vdW": 3.5, "RPBE": 4.66, "range": "1.16 eV, 29% of their mean size (0.61 eV without RPBE)", "signs": "agree"}, "in_rev-vdW-DF2": {"copies_by_their_bonds": {"Ni to 4 Al": 1}, "bonds_to_the_slab_Å": {"Ni–Al": "2.38 to 2.46"}, "mean_bader_charge_e": -1.78, "work_function_eV": 3.61, "largest_move_of_a_slab_atom_Å": 0.13, "structure_Å": "Ni 8.43 6.28 1.52; C 9.35 7.19 3.20; C 7.93 7.40 3.25; C 7.30 6.13 3.31; C 8.32 5.12 3.30; C 9.58 5.78 3.24"}}, {"copies": 2, "per_nm²": 1.7, "each_further_copy_eV": {"rev-vdW-DF2": 3.53, "r²SCAN+rVV10": 4.13, "optB88-vdW": 3.46, "RPBE": 4.74, "range": "1.28 eV, 32% of their mean size (0.67 eV without RPBE)", "signs": "agree"}, "mean_of_all_copies_eV": {"rev-vdW-DF2": 3.54, "r²SCAN+rVV10": 4.12, "optB88-vdW": 3.48, "RPBE": 4.7}, "in_rev-vdW-DF2": {"copies_by_their_bonds": {"Ni to 4 Al": 2}, "bonds_to_the_slab_Å": {"Ni–Al": "2.38 to 2.47"}, "to_the_nearest_other_copy_Å": "4.15", "mean_bader_charge_e": -1.78, "work_function_eV": 3.52, "largest_move_of_a_slab_atom_Å": 0.13, "structure_Å": "Ni 1.53 10.39 1.52; C 2.26 11.47 3.20; C 0.83 11.41 3.25; C 0.44 10.04 3.32; C 1.63 9.25 3.31; C 2.75 10.13 3.24; Ni 8.43 6.28 1.52; C 8.41 7.51 3.26; C 7.26 6.66 3.26; C 7.71 5.31 3.27; C 9.14 5.32 3.28; C 9.58 6.68 3.27"}}, {"copies": 3, "per_nm²": 2.5, "each_further_copy_eV": {"rev-vdW-DF2": 3.89, "r²SCAN+rVV10": 4.53, "optB88-vdW": 3.79, "RPBE": 5.25, "range": "1.46 eV, 33% of their mean size (0.74 eV without RPBE)", "signs": "agree"}, "mean_of_all_copies_eV": {"rev-vdW-DF2": 3.65, "r²SCAN+rVV10": 4.25, "optB88-vdW": 3.58, "RPBE": 4.88}, "in_rev-vdW-DF2": {"copies_by_their_bonds": {"Ni to 4 Al": 3}, "bonds_to_the_slab_Å": {"Ni–Al": "2.38 to 2.55"}, "to_the_nearest_other_copy_Å": "3.40 to 4.29", "mean_bader_charge_e": -1.77, "work_function_eV": 3.55, "largest_move_of_a_slab_atom_Å": 0.24, "structure_Å": "Ni 8.58 6.20 1.55; C 10.04 6.65 3.05; C 9.91 5.23 2.94; C 8.56 4.89 3.26; C 7.86 6.10 3.57; C 8.78 7.18 3.44; Ni 4.82 8.41 1.56; C 3.51 9.47 2.90; C 4.87 9.78 3.21; C 5.52 8.57 3.58; C 4.57 7.50 3.50; C 3.33 8.06 3.07; Ni 3.64 2.16 1.52; C 3.70 1.09 3.36; C 2.60 2.00 3.37; C 3.11 3.32 3.23; C 4.53 3.23 3.12; C 4.90 1.85 3.21"}}, {"copies": 4, "per_nm²": 3.3, "each_further_copy_eV": {"rev-vdW-DF2": 4.7, "r²SCAN+rVV10": 5.43, "optB88-vdW": 4.67, "RPBE": 6.62, "range": "1.95 eV, 36% of their mean size (0.76 eV without RPBE)", "signs": "agree"}, "mean_of_all_copies_eV": {"rev-vdW-DF2": 3.92, "r²SCAN+rVV10": 4.55, "optB88-vdW": 3.85, "RPBE": 5.32}, "in_rev-vdW-DF2": {"copies_by_their_bonds": {"Ni to 4 Al": 2, "Ni to 4 Al and 1 Ni": 2}, "bonds_to_the_slab_Å": {"Ni–Al": "2.38 to 2.57", "Ni–Ni": "2.64 to 2.65"}, "to_the_nearest_other_copy_Å": "3.40 to 3.55", "mean_bader_charge_e": -1.53, "work_function_eV": 3.58, "largest_move_of_a_slab_atom_Å": 0.15, "structure_Å": "Ni -3.36 6.36 1.55; C -4.05 5.49 3.40; C -4.87 6.60 3.06; C -4.05 7.77 3.02; C -2.72 7.38 3.35; C -2.71 5.97 3.58; Ni 9.90 0.92 1.39; C 10.44 2.55 2.72; C 11.33 1.44 2.90; C 10.56 0.32 3.33; C 9.19 0.72 3.40; C 9.11 2.09 3.01; Ni 3.71 2.08 1.55; C 5.29 1.82 2.97; C 4.37 0.74 3.10; C 3.11 1.27 3.48; C 3.23 2.69 3.57; C 4.59 3.03 3.25; Ni 2.18 7.55 1.37; C 1.54 8.17 3.31; C 2.90 7.72 3.38; C 2.93 6.34 3.00; C 1.59 5.93 2.70; C 0.74 7.07 2.89"}}, {"copies": 5, "per_nm²": 4.1, "each_further_copy_eV": {"rev-vdW-DF2": 6.86, "r²SCAN+rVV10": 7.7, "optB88-vdW": 6.66, "RPBE": 8.64, "range": "1.98 eV, 27% of their mean size (1.04 eV without RPBE)", "signs": "agree"}, "mean_of_all_copies_eV": {"rev-vdW-DF2": 4.5, "r²SCAN+rVV10": 5.18, "optB88-vdW": 4.41, "RPBE": 5.98}, "in_rev-vdW-DF2": {"copies_by_their_bonds": {"Ni to 4 Al": 3, "Ni to 4 Al and 1 Ni": 2}, "bonds_to_the_slab_Å": {"Ni–Al": "2.33 to 2.54", "Ni–Ni": "2.67 to 2.71"}, "to_the_nearest_other_copy_Å": "2.50 to 3.35", "contacts_of_bonding_length_between_copies": {"Ni–Ni": 1}, "mean_bader_charge_e": -1.52, "work_function_eV": 4.22, "largest_move_of_a_slab_atom_Å": 0.2, "structure_Å": "Ni -0.46 7.01 1.41; C -1.11 7.71 3.31; C -0.10 8.59 2.81; C 1.10 7.83 2.64; C 0.83 6.49 3.05; C -0.52 6.41 3.47; Ni 8.48 6.16 1.57; C 8.19 5.98 4.66; C 8.12 5.22 3.42; C 6.87 4.46 3.53; C 6.23 4.80 4.71; C 7.05 5.75 5.40; Ni 9.83 0.75 1.38; C 9.25 1.75 4.77; C 8.41 1.61 3.68; C 9.01 2.25 2.52; C 10.27 2.82 3.02; C 10.41 2.49 4.36; Ni 4.93 8.47 1.51; C 4.07 8.95 3.49; C 5.24 9.76 3.28; C 6.33 8.84 3.05; C 5.84 7.52 3.14; C 4.43 7.59 3.40; Ni 3.53 2.13 1.50; C 2.12 1.62 3.04; C 2.24 3.04 2.93; C 3.60 3.39 3.20; C 4.31 2.18 3.49; C 3.39 1.10 3.40"}}, {"copies": 6, "per_nm²": 5.0, "each_further_copy_eV": {"rev-vdW-DF2": 8.46, "r²SCAN+rVV10": 9.38, "optB88-vdW": 8.27, "RPBE": 10.79, "range": "2.52 eV, 27% of their mean size (1.11 eV without RPBE)", "signs": "agree"}, "mean_of_all_copies_eV": {"rev-vdW-DF2": 5.16, "r²SCAN+rVV10": 5.88, "optB88-vdW": 5.06, "RPBE": 6.78}, "in_rev-vdW-DF2": {"copies_by_their_bonds": {"Ni to 4 Al": 4, "Ni to 4 Al and 1 Ni": 1, "C to 1 Al; H to 1 Al; Ni to 4 Al": 1}, "bonds_to_the_slab_Å": {"C–Al": "2.26", "H–Al": "1.94", "Ni–Al": "2.33 to 2.64", "Ni–Ni": "2.75"}, "to_the_nearest_other_copy_Å": "2.20 to 2.97", "contacts_of_bonding_length_between_copies": {"C–Ni": 1, "Ni–Ni": 2}, "mean_bader_charge_e": -1.45, "work_function_eV": 4.22, "largest_move_of_a_slab_atom_Å": 0.28, "structure_Å": "Ni -3.40 6.41 1.48; C -4.13 7.95 2.79; C -3.00 7.38 3.44; C -3.26 6.00 3.65; C -4.54 5.69 3.12; C -5.09 6.91 2.60; Ni 3.60 2.15 1.59; C 3.75 0.79 5.10; C 3.04 0.16 4.08; C 3.79 0.27 2.86; C 5.00 0.99 3.19; C 4.96 1.30 4.56; Ni 7.33 0.02 1.50; C 8.39 -0.45 5.17; C 8.94 -1.65 4.63; C 9.20 -1.44 3.28; C 8.80 -0.07 2.94; C 8.32 0.51 4.17; Ni 2.95 4.91 1.47; C 2.98 3.29 3.37; C 1.92 4.27 3.36; C 2.53 5.56 3.41; C 3.94 5.39 3.32; C 4.22 3.99 3.31; Ni 2.07 7.70 1.53; C -0.16 6.28 4.43; C -0.26 6.32 3.06; C 0.18 7.65 2.58; C 0.45 8.39 3.82; C 0.28 7.56 4.90; Ni 0.28 4.14 1.51; C -1.13 2.77 4.49; C -0.05 1.84 4.34; C 0.16 1.60 3.00; C -0.77 2.44 2.24; C -1.59 3.12 3.24"}}], "denser_layers": "The search stopped once further copies bound over 3.5 eV more weakly than a lone one on PET-MAD. Beyond 5 in the cell further copies bind over 3.5 eV more weakly than a lone one in rev-vdW-DF2, so those rows are forced packings. A real layer may saturate well before that.", "whether_the_methods_agree_on_further_copies": {"margin_eV": 0.05, "on_each_member's_sign": {"agree": 6, "disagree": 0}, "on_each_pair's_order": {"agree": 14, "disagree": 0, "too_close_to_tell": 1}}, "run_times": ["a search for a fragment's layers with the learned potential PET-MAD (167 atoms): 3,184 s on 16 vCPUs (Intel Xeon).", "anneals by molecular dynamics, and relaxations with a learned potential, and not DFT, 6 runs (101 to 156 atoms): 99 to 122 s each on one shared H100.", "relaxations with a learned potential, and not DFT, 6 runs (101 to 156 atoms): 2 to 4 s each on one shared H100.", "rev-vdW-DF2 relaxation of a slab in our DFT code, 24 runs (90 to 156 atoms): 31 to 1,007 s each on 16 vCPUs (AMD EPYC, Intel Xeon).", "rev-vdW-DF2 single point on a slab in our DFT code, with a search for lower electronic states, 8 runs (90 to 156 atoms): 22 to 1,044 s each on 16 vCPUs (AMD EPYC, Intel Xeon).", "r²SCAN+rVV10 single point on a slab in our DFT code, with a search for lower electronic states, 7 runs (90 to 156 atoms): 159 to 478 s each on 16 vCPUs (AMD EPYC, Intel Xeon).", "optB88-vdW single point on a slab in our DFT code, with a search for lower electronic states, 7 runs (90 to 156 atoms): 66 to 196 s each on 16 vCPUs (AMD EPYC, Intel Xeon).", "RPBE single point on a slab in our DFT code, with a search for lower electronic states, 7 runs (90 to 156 atoms): 44 to 205 s each on 16 vCPUs (AMD EPYC, Intel Xeon)."]}